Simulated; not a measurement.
{"formula": "Mn3FeRh2As3", "space_group": "Amm2", "property": "relaxed structure and formation energy", "method": {"name": "r²SCAN", "program": "dft", "known_error": "On magnetic metals in our tests, it missed measured formation enthalpies by 0.08 eV per atom and volumes by 2% on average. Its competing phases and elements may have used any of our builds. Put on one zero, their energies agreed within 0.13 meV per atom in nine of ten, but about one magnetic run in fifty ended in another state."}, "notes": ["A learned potential took the relaxation's first steps, and DFT finished it. No distortion of lower symmetry was looked for, except any that an order of spins or orbitals brings, so the crystal may be unstable against one.", "The hull is built from a list of measured and predicted phases of these elements, in the same method. Most of those were relaxed by a learned potential and then loosely by DFT, which in a few left the potential's cell as it was.", "In our tests the cohesive energies of 22 transition metals missed by 0.4 eV per atom on average, and a compound carries its elements' errors in proportion.", "The states at the Fermi level are averaged over about 0.1 eV.", "A label such as Mn1 counts that element's sites, in the structure's order.", "Our list of phases has no other structure of this formula, so none was compared.", "r²SCAN puts the magnetic metals Cr, Fe and Co too low in energy beside many of their compounds, so one that has been made can seem unstable, most of all where that element is among its competing phases. In our tests, the formation energies of CoSb, Co₂P, Zr₂Co, HfCo₂, FeGe, FeSi and Cr₃Si lay about 0.1 to 0.2 eV per atom above measured ones, but those of Pt's alloys with Cr or Fe (CrPt₃, FePt, FePt₃ and Fe₃Pt) lay about as far below.", "r²SCAN can give a metal moments that are too large, or that the real one lacks, and can choose the wrong order.", "r²SCAN's large moments on Mn made several metals' volumes over 5% too large in our tests."], "structure": {"cell": {"a": 3.683, "b": 11.231, "c": 6.446}, "sites": [["Mn", "2a", 0, 0, 0], ["Mn", "4d", 0, 0.2067, 0.4036], ["Fe", "2b", 0.5, 0, 0.3399], ["Rh", "4e", 0.5, 0.1293, 0.734], ["As", "2a", 0, 0, 0.5895], ["As", "4e", 0.5, 0.1648, 0.1115]], "relaxed_in": "r²SCAN", "before_relaxation": {"source": "a calculated one, made by putting other elements into a structure from the Materials Project or the Crystallography Open Database and relaxing it with the learned potential PET-OMat", "space_group": "Amm2", "cell": {"a": 3.646, "b": 11.14, "c": 6.308}, "sites": [["Mn", "2a", 0, 0, 0], ["Mn", "4d", 0, 0.1979, 0.3774], ["Fe", "2b", 0.5, 0, 0.3268], ["Rh", "4e", 0.5, 0.1298, 0.7131], ["As", "2a", 0, 0, 0.57], ["As", "4e", 0.5, 0.1627, 0.0926]]}}, "values": {"formation_energy_eV_per_atom": -0.421, "energy_above_hull_meV_per_atom": 23, "cohesive_energy_eV_per_atom": 4.18, "band_gap_eV": 0.0, "states_at_fermi_level_per_eV_per_atom": 0.45, "unenhanced_sommerfeld_coefficient_mJ_per_K2_per_mol_of_atoms": 1.06, "density_g_per_cm3": 8.11, "volume_Å3_per_atom": 14.81, "magnetic_order": "ferrimagnetic", "kind_of_order_is_decided_in_this_method": true, "net_moment_μB_per_formula_unit": 9.31, "dimensions_of_bonding": 3, "is_polar": true, "nearest_neighbours_Å": {"Fe–As": 2.36, "Rh–As": 2.44, "Mn–As": 2.61}, "neighbours": {"Mn1": "5 As (1 at 2.65 and 4 at 2.71 Å), 2 Fe at 2.86 Å and 4 Rh at 2.91 Å", "Mn2": "5 As (1 at 2.61, 2 at 2.68 and 2 at 2.70 Å), 4 Rh (2 at 2.83 and 2 at 2.95 Å) and 2 Fe at 2.99 Å", "Fe": "4 As (2 at 2.36 and 2 at 2.45 Å), 6 Mn (2 at 2.86 and 4 at 2.99 Å) and 2 Rh at 2.93 Å [FeAs₄ tetrahedron, angles 98 to 114°]", "Rh": "4 As (1 at 2.44, 1 at 2.47 and 2 at 2.52 Å), 6 Mn (2 at 2.83, 2 at 2.91 and 2 at 2.95 Å), 1 Rh at 2.90 Å and 1 Fe at 2.93 Å [RhAs₄ tetrahedron, angles 94 to 117°]", "As1": "2 Fe at 2.45 Å, 4 Rh at 2.52 Å and 3 Mn (2 at 2.61 and 1 at 2.65 Å) [AsFe₂Rh₄Mn₃ tricapped trigonal prism]", "As2": "1 Fe at 2.36 Å, 2 Rh at 2.44 and 2.47 Å and 6 Mn (2 at 2.68, 2 at 2.70 and 2 at 2.71 Å)"}, "shortest_distances_of_other_pairs_Å": {"Mn–Mn": 3.35, "Fe–Fe": 3.68}, "lowest_mixture_of_other_formulas": [{"formula": "MnRhAs", "space_group": "P-62m", "share_of_atoms": 0.667, "formation_energy_eV_per_atom": -0.518, "structure_is_from": "the Materials Project"}, {"formula": "MnAs", "space_group": "P6_3/mmc", "share_of_atoms": 0.222, "formation_energy_eV_per_atom": -0.446, "structure_is_from": "the Materials Project"}, {"formula": "Fe", "share_of_atoms": 0.111}], "energy_above_that_mixture_meV_per_atom": 23}, "notes_on_the_results": {"notes": ["Through its 5 As, each Mn shares edges with 6 Mn, 2 Fe and 4 Rh, and corners with 10 Mn (Mn–As–Mn 117 to 141°), 2 Fe and 4 Rh. Through its 4 As, Fe shares edges with 6 Mn and 2 Rh, and corners with 6 Mn, 2 Fe (Fe–As–Fe 98°) and 8 Rh. Through its 4 As, Rh shares edges with 6 Mn, 1 Fe and 1 Rh, and corners with 6 Mn, 4 Fe and 6 Rh (Rh–As–Rh 94 to 137°).", "The formation energy is relative to antiferromagnetic δ-Mn (lower in r²SCAN than its usual form), ferromagnetic bcc Fe, fcc Rh and black As (not its usual form).", "The relaxed crystal is itself among the listed phases, one built by analogy with a form of Mn₃CoRh₂As₃."]}, "run_times": {"relaxation_and_ground_state": ["The learned potential PET-OMat, first guess at the structure, which DFT may not use (9 atoms): 8 s on 4 vCPUs (Intel Xeon).", "r²SCAN single point, 16 runs (9 atoms, spin-polarised): from 15 s (64 k-points) to 47 s (288 k-points, light settings) on 4 vCPUs (AMD EPYC), summing to 10 min.", "r²SCAN single point, 13 runs (spin-polarised): from 13 s (18 atoms, 162 k-points, light settings) to 44 s (18 atoms, 180 k-points, light settings) on 16 vCPUs (AMD EPYC), summing to 6.2 min.", "r²SCAN relaxation, 4 runs (spin-polarised): from 30 s (9 atoms, 300 k-points, 6 steps) to 55 s (18 atoms, 144 k-points, 7 steps) on 16 vCPUs (AMD EPYC), summing to 2.6 min.", "r²SCAN single point with band energies (9 atoms, 704 k-points, bands at 266 k-points, spin-polarised): 43 s on 16 vCPUs (AMD EPYC).", "Together these used 3.2 vCPU-hours."]}}